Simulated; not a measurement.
{"formula": "NaErGeO4", "space_group": "Pnma", "property": "band gap", "method": {"name": "HSE06, without phonons or spin–orbit coupling", "program": "our DFT code"}, "notes": ["Real 4f levels can lie within the gap, and absorb light below it.", "Coordinates of k are in the reciprocal axes of the conventional cell.", "The remaining notes are on the crystal's structure and ground state.", "Er is calculated as trivalent, with its 4f electrons held in the core, so their moment and levels are left out. Its PAW file is pslibrary's, regenerated with an added f projector that was set by agreement with VASP."], "values": {"band_gap_eV": 5.53, "gap_type": "indirect", "valence_top_at": "zone-boundary point k = (0.5, 0, 0.5)", "conduction_bottom_at": "Γ", "least_direct_gap_eV": 5.65, "least_direct_gap_at": "Γ"}, "structure": {"cell": {"a": 11.321, "b": 6.376, "c": 5.243}, "sites": [["Na", "4a", 0, 0, 0], ["Er", "4c", 0.2231, 0.25, 0.4955], ["Ge", "4c", 0.4026, 0.25, 0.0544], ["O", "4c", 0.0463, 0.25, 0.3261], ["O", "4c", 0.3893, 0.25, 0.7263], ["O", "8d", 0.1744, 0.5409, 0.709]], "relaxed_in": "r²SCAN", "starting_structure": "a calculated one from the Materials Project"}, "ground_state": {"method": "r²SCAN", "program": "our DFT code", "energy_above_hull_meV_per_atom": 0, "band_gap_eV": 4.4, "magnetic_order_without_4f_moments": "none"}, "notes_on_the_results": {"on_the_method": {"known_error": "In our tests on crystals other than halides to which it gave 4 to 6 eV, HSE06 missed 14 measured band gaps by 0.4 eV on average, nearly always too narrow, and 28 edges of absorption by as much, either way."}}, "run_times": {"this_property": ["Our DFT code, HSE06 single point with band energies (28 atoms, 18 k-points, bands at 6 k-points): 2.3 min on 16 vCPUs (AMD EPYC)."]}}